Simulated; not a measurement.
{"formula": "SrMgP3O2N5", "space_group": "P2_1/c", "property": "large polarons", "method": {"name": "r²SCAN, by Fröhlich's model and Feynman's solution of it, from the band masses, the Born charges and the vibrations at Γ", "program": "dft", "known_error": "In our tests on six simple semiconductors and halides, the electrons' coupling lay within 20% of the value that follows from measurements in five (listed by Devreese, arXiv:cond-mat/0004497) and was half of it in CuCl (whose measured phonon we took from memory), and holes, edges of d or f bands and compounds of Pb, Bi or Po weren't tested."}, "notes": ["Masses are in electron masses, at the polar phonons' energy from each band edge, and α is the Fröhlich coupling. The model leaves out short-range forces, which can trap a carrier whatever its α.", "The remaining notes are on the crystal's structure and ground state.", "The gap in r²SCAN is typically 20 to 30% too narrow, by our tests."], "structure": {"cell": {"a": 6.942, "b": 6.622, "c": 13.954, "beta": 118.42}, "sites": [["Sr", "4e", 0.0188, 0.2457, 0.3935], ["Mg", "4e", 0.4797, 0.0065, 0.115], ["P", "4e", 0.2242, 0.2406, 0.7102], ["P", "4e", 0.2408, 0.7245, 0.9116], ["P", "4e", 0.4366, 0.5172, 0.1195], ["O", "4e", 0.2125, 0.0917, 0.1298], ["O", "4e", 0.2788, 0.55, 0.4502], ["N", "4e", 0.0142, 0.6997, 0.7992], ["N", "4e", 0.2295, 0.5822, 0.0029], ["N", "4e", 0.3243, 0.0239, 0.6971], ["N", "4e", 0.3911, 0.2046, 0.3381], ["N", "4e", 0.4478, 0.6889, 0.8898]], "relaxed_in": "r²SCAN", "starting_structure": "a calculated one from the Materials Project"}, "values": {"electron_frohlich_coupling": 2.31, "electron_polaron_binding_meV": 157, "electron_polaron_mass_m_e": 1.1, "hole_frohlich_coupling": 5.24, "hole_polaron_binding_meV": 373, "hole_polaron_mass_m_e": null, "mean_longitudinal_polar_phonon_meV": 66}, "ground_state": {"method": "r²SCAN", "program": "dft", "energy_above_hull_meV_per_atom": 0, "magnetic_order": "none"}, "notes_on_the_results": {"notes": ["ε∞ is 3.56 and ε₀ is 9.86, and 1/ε∞ − 1/ε₀, as a mean over directions, is 0.179. The longitudinal polar modes that screen most lie between 18 and 151 meV. One mean stands for them only roughly.", "Electrons, at Γ: the conductivity mass is 0.69, and α uses ⟨√m⟩² = 0.68. Summed over the polar modes, α is 2.31, and with a mean phonon of 66 meV the length √(ħ/2mω) is 9.2 Å. The polaron is bound by 157 meV, and its mass is 1.1.", "Holes, at Γ: the conductivity mass is 4.2, and α uses ⟨√m⟩² = 3.5. Summed over the polar modes, α is 5.24, and with a mean phonon of 66 meV the length √(ħ/2mω) is 4.1 Å. The polaron is bound by 373 meV, and its mass is 23. With the band's anisotropy, the coupling adds to the polaron's mass, to first order, as α = 6.13 would in a round band. By direction and band, the masses run from about 1.5 to 7.2 or more, so one mass stands for them only roughly. The polaron's mass counts as no value, since at so strong a coupling it rises steeply with any error in α, and the carrier may trap itself.", "Each band within 0.12 eV of an edge is calculated out to 0.4 Å⁻¹ from it, and interpolated smoothly between the calculated directions. The conductivity mass is from the carriers' mean squared speed in those bands, by Boltzmann's weights. Their kT is set to two fifths of the phonons' energy, so that a parabolic band's current would be carried at that energy.", "For the coupling and the range of masses, a band is taken as a parabola in each direction, which understates α and the polaron's mass where it flattens further out. Where it doesn't reach the phonons' energy, the parabola is fitted where it comes nearest to that, and is rough. In the coupling, a split-off band counts by its Boltzmann factor at 300 K, or is left out if it's over 0.04 eV away and flat in some direction. A polaron's mass is the conductivity mass times the factor that Feynman's whole solution gives for the ellipsoid that best fits its band."]}, "run_times": {"this_property": ["r²SCAN DFPT Γ-point phonons, permittivity and Born charges with their ground state (48 atoms, 18 k-points, further k-points of its own for the field's response): 2.3 min on 16 vCPUs (AMD EPYC).", "r²SCAN single point with band energies (48 atoms, 18 k-points, bands at 105 k-points): 58 s on 16 vCPUs (AMD EPYC).", "Together these used 52 vCPU-minutes."]}}